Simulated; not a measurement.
{"formula": "Sr4Rh", "space_group": "Cmce", "property": "Bader charges", "method": {"name": "r²SCAN+rVV10, with Bader's analysis of the density", "program": "our DFT code", "known_error": "In our tests on over 100 crystals, our DFT code's and VASP's mean charges of an element differed by 0.01 e in the median, and by about 0.3 e at most, in perchlorates, where our DFT code's match a calculation with all the electrons."}, "notes": ["Sites are numbered by element in the order of the structure's list, and are given only where an element's atoms differ by 0.05 e or more.", "A Bader charge is not an oxidation state: in a salt it's usually smaller, and in an alloy it also counts how the atoms share the space.", "Our own script averages the atoms' charges, and gives any maximum of the density on a bond between two like atoms of a non-metal or metalloid to those atoms.", "Electrons between the atoms, as in an electride, count as an atom's unless the density has a maximum there."], "structure": {"cell": {"a": 8.451, "b": 14.767, "c": 7.029}, "sites": [["Sr", "8e", 0.25, 0.0773, 0.25], ["Sr", "8f", 0, 0.163, 0.7761], ["Rh", "4a", 0, 0, 0]], "relaxed_in": "r²SCAN+rVV10", "starting_structure": "a calculated one from the Open Quantum Materials Database"}, "values": {"mean_charges_e": {"Sr": 0.7, "Rh": -2.81}, "charges_of_unlike_sites_e": {"Sr1": 0.99, "Sr2": 0.42}, "mean_basin_volumes_Å3": {"Sr": 39.6, "Rh": 60.8}}, "ground_state": {"method": "r²SCAN+rVV10", "program": "our DFT code", "energy_above_hull_meV_per_atom": 6, "magnetic_order": "none"}, "run_times": {"this_property": ["Our DFT code, r²SCAN+rVV10 single point with Bader charges (10 atoms, 192 k-points): 16 s on 16 vCPUs (AMD EPYC)."]}}